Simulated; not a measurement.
{"formula": "BN", "crystal": "cubic BN", "space_group": "F-43m", "property": "how much a point defect lowers the lattice thermal conductivity", "of": {"defect": "Si between the atoms", "charge": 2, "unpaired_electrons": 0, "masses_amu": {"Si": 28.1}, "1e20_per_cm3_as_percent_of_the_atoms": 0.059}, "series": ["Defects between the atoms in cubic BN, at a charge of +2, as scatterers of heat", "Si between the atoms in cubic BN, at each charge, as a scatterer of heat", "Si between the atoms in different crystals, at a charge of +2, as a scatterer of heat"], "method": {"programs": "VASP 6.6.1 for the forces, phono3py 4.13 for three-phonon scattering and the Boltzmann equation, FourPhonon 1.3 for four-phonon scattering, and our own scripts for the sum over the three lowest branches, isotope scattering (by Tamura's formula), relaxations, force constants and T-matrix", "steps": ["The defect's spin and starting structure were taken from a separate search of ours in VASP, among several structures.", "It was relaxed in r²SCAN in supercells of 64 and 216 sites, and from r²SCAN's structure in HSE06 and in PBEsol in 64, each at that method's own lattice constants, in a uniform background charge. Since one k-point can distort a defect in the small supercell, r²SCAN relaxed it there with 4 symmetric ones, and the force that one alone then leaves was taken out of the other two methods' relaxations. Its distances and stretching constants are given for the large supercell in r²SCAN, and for the small one in the other two.", "In each of those, force constants were calculated for the guest and its first neighbours, and for any far-moved or spin-bearing atoms and their neighbours, by moves of ±0.02 Å, with symmetry used for equivalent atoms. In r²SCAN's small supercell that was done for the nearest 21 atoms, out to about the second neighbours, and every method takes the outer ones' part from there. HSE06 and PBEsol take the change from the small supercell to the large one from r²SCAN. Further out, to about 7 Å, the change in the force constants comes from the defect's strain and the pure crystal's third-order constants.", "Each phonon's rate of scattering is the T-matrix's, which holds to all orders for one defect in an endless crystal (after Mingo and others, 2010). It's averaged over the defect's orientations, multiplied by the concentration, and added to the phonon's other rates. A rate that is given for a frequency is a weighted mean over the phonons within about 12% of it, each scaled to it as the fourth power (or within about 20% and as the square, for the pure crystal's). So near a sharp resonance it can be far from the rate at that very frequency. Mass and bonds interfere, so their separate parts don't add up to the whole. A resonance here is a frequency at which one scattering channel's phase shift rises through an odd multiple of π/2, where that channel scatters as strongly as it can. It may be sharp or very broad, and is counted only if the shift goes on by at least 0.1π before it falls back. The shifts are found with the crystal's spectrum smoothed over about 0.2% of its highest frequency, so a resonance that needs a sharper feature of that spectrum, such as a flat band's edge, isn't counted. In 200 tests on coarser grids of frequencies and wavevectors, 96% gave the same result within 3%. In the others the lowest resonance moved by up to 60%, or was found on only one grid.", "The pure crystal was relaxed in each method, at 0 K and with no thermal expansion. HSE06's was relaxed in r²SCAN with the hybrid's change in the forces and stress added, as found in a supercell of 64 atoms.", "Its harmonic force constants come from moving each atom by ±0.02 Å, in r²SCAN in a supercell of 216 atoms. HSE06's and PBEsol's are those, plus the method's own difference from r²SCAN in 64 atoms. Each supercell has one k-point, away from Γ, and a cutoff of 420 eV. The dipoles' long-range part has VASP's Born charges in PBEsol, and the electronic permittivity in r²SCAN from our DFT code. It's multiplied by 0.97 in HSE06 and 0.83 in PBEsol, as fitted to their distant force constants.", "Its third- and fourth-order constants were fitted to the forces in small, randomly shaken supercells, in r²SCAN and in PBEsol. HSE06 has no fit of its own. It takes r²SCAN's, with the third order multiplied by 1.06, the ratio of the two methods' cubic forces in one shaken supercell.", "The conductivity is the lattice's alone, with three-phonon, four-phonon and natural isotope scattering, and is a mean over directions unless one is named. Relaxation times were summed over a mesh of 29,791 wavevectors, except in the three lowest branches, which our own script summed over 6,000 distinct ones that crowd towards Γ. There the three- and four-phonon rates are interpolated, with the three-phonon ones near Γ calculated on meshes two and four times as fine. For longer waves than were calculated, both are taken to fall as the square of the frequency. What the full solution of the Boltzmann equation adds to the relaxation times' result was taken from a mesh of 9,261 wavevectors, and the tunnelling between branches was added."], "known_error": "This method missed our pass mark against measurements at 300 K. For 11 impurities that give few free carriers, r²SCAN's added thermal resistivity is typically off by a factor of 1.6, either way, where the mark was 1.5. The worst three are off by 2.5 to 3, and the conductivity itself typically by 22%. Of 21 pairs of their samples that differ clearly, 15 are in the right order. A twelfth impurity gave no result. No interstitial is in that check. It's much worse for dopants that give free carriers. For five in Si, 3C-SiC and GaN, the measured added resistivity is typically four times r²SCAN's, and can be far more, probably because the carriers' own scattering is left out. So these values aren't those of a crystal with that many free carriers. The change in the force constants is cut off beyond the nearest atoms, in every method alike. Against r²SCAN's own forces for a frozen sound wave, on ten dopants, that put the bonds' part of the scattering off by about 10% in the middle of the acoustic band, and by a typical factor of 1.5 (2.7 at worst) at the lowest frequencies tested, either way. Against published calculations of 12 defects, r²SCAN's added resistivity is within 40% for nine. For three shallow dopants it's about two to four times smaller than theirs, which we haven't explained."}, "results": {"r²SCAN": {"mean_conductivity_at_300_K_without_free_carriers_W_per_m_K": {"pure": 788, "1e17 per cm³": 783, "1e18 per cm³": 739, "1e19 per cm³": 523, "1e20 per cm³": 193, "1e21 per cm³": 46.7}, "defects_per_cm3_that_lower_it_by": {"a tenth": 1.7e+18, "half": 2.3e+19}, "with_1e20_defects_per_cm3": {"fall_at_300_K_percent": 76, "added_thermal_resistivity_at_300_K_m_K_per_kW": 3.9, "conductivity_at_300_K_with_part_of_the_scattering_W_per_m_K": {"the change of the bonds alone, as if the guest had no mass": 217}, "other_conductivities_W_per_m_K": {"at 200 K": {"pure": 1530, "with_defects": 229}, "at 400 K": {"pure": 588, "with_defects": 190}, "at 600 K": {"pure": 414, "with_defects": 179}, "with boundaries that limit free paths to 20 nm, at 300 K": {"pure": 67.5, "with_defects": 47.7}, "with boundaries that limit free paths to 100 nm, at 300 K": {"pure": 216, "with_defects": 96.0}, "with boundaries that limit free paths to 1000 nm, at 300 K": {"pure": 535, "with_defects": 137}}, "below_which_half_of_the_heat_is_carried_by_relaxation_times_at_300_K": {"frequency_THz": {"pure": 11}, "free_path_nm": {"pure": 270}}, "mean_scattering_rates_of_phonons_at_300_K_per_ns": {"3 THz": {"by_the_defects": 16, "by_their_bonds_alone": 15, "in_the_pure_crystal": 5.4}, "4 THz": {"by_the_defects": 310, "by_their_bonds_alone": 250, "in_the_pure_crystal": 9.0}, "6 THz": {"by_the_defects": 180, "by_their_bonds_alone": 180, "in_the_pure_crystal": 19}, "8 THz": {"by_the_defects": 260, "by_their_bonds_alone": 250, "in_the_pure_crystal": 27}, "12 THz": {"by_the_defects": 280, "by_their_bonds_alone": 130, "in_the_pure_crystal": 39}, "16 THz": {"by_the_defects": 230, "by_their_bonds_alone": 170, "in_the_pure_crystal": 69}}}, "lowest_resonance": {"frequency_THz": 4.5}, "the_guest's_neighbours": [{"to": "1 N", "distance_Å": 1.68, "stretching_constant_eV_per_Å2": 24.3}, {"to": "2 N", "distance_Å": 1.69, "stretching_constant_eV_per_Å2": 22.7}, {"to": "1 N", "distance_Å": 1.73, "stretching_constant_eV_per_Å2": 18.1}], "principal_stiffnesses_against_moving_that_atom_alone_eV_per_Å2": {"Si": [41.1, 46.0, 49.4]}}, "HSE06": {"mean_conductivity_at_300_K_without_free_carriers_W_per_m_K": {"pure": 879, "1e17 per cm³": 871, "1e18 per cm³": 814, "1e19 per cm³": 559, "1e20 per cm³": 196, "1e21 per cm³": 44.6}, "defects_per_cm3_that_lower_it_by": {"a tenth": 1.5e+18, "half": 2e+19}, "with_1e20_defects_per_cm3": {"fall_at_300_K_percent": 78, "added_thermal_resistivity_at_300_K_m_K_per_kW": 4.0, "conductivity_at_300_K_with_part_of_the_scattering_W_per_m_K": {"the change of the bonds alone, as if the guest had no mass": 221}, "other_conductivities_W_per_m_K": {"at 200 K": {"pure": 1720, "with_defects": 215}, "at 400 K": {"pure": 651, "with_defects": 199}, "at 600 K": {"pure": 460, "with_defects": 192}, "with boundaries that limit free paths to 20 nm, at 300 K": {"pure": 69.4, "with_defects": 49.2}, "with boundaries that limit free paths to 100 nm, at 300 K": {"pure": 226, "with_defects": 100}, "with boundaries that limit free paths to 1000 nm, at 300 K": {"pure": 579, "with_defects": 143}}, "below_which_half_of_the_heat_is_carried_by_relaxation_times_at_300_K": {"frequency_THz": {"pure": 11}, "free_path_nm": {"pure": 310}}, "mean_scattering_rates_of_phonons_at_300_K_per_ns": {"3 THz": {"by_the_defects": 52, "by_their_bonds_alone": 46, "in_the_pure_crystal": 4.7}, "4 THz": {"by_the_defects": 810, "by_their_bonds_alone": 830, "in_the_pure_crystal": 8.4}, "6 THz": {"by_the_defects": 160, "by_their_bonds_alone": 150, "in_the_pure_crystal": 16}, "8 THz": {"by_the_defects": 250, "by_their_bonds_alone": 240, "in_the_pure_crystal": 23}, "12 THz": {"by_the_defects": 290, "by_their_bonds_alone": 140, "in_the_pure_crystal": 35}, "16 THz": {"by_the_defects": 230, "by_their_bonds_alone": 180, "in_the_pure_crystal": 65}}}, "lowest_resonance": {"frequency_THz": 3.8}, "the_guest's_neighbours": [{"to": "1 N", "distance_Å": 1.67, "stretching_constant_eV_per_Å2": 25.9}, {"to": "2 N", "distance_Å": 1.68, "stretching_constant_eV_per_Å2": 24.5}, {"to": "1 N", "distance_Å": 1.71, "stretching_constant_eV_per_Å2": 20.2}], "principal_stiffnesses_against_moving_that_atom_alone_eV_per_Å2": {"Si": [42.1, 46.9, 50.4]}}, "PBEsol": {"mean_conductivity_at_300_K_without_free_carriers_W_per_m_K": {"pure": 844, "1e17 per cm³": 837, "1e18 per cm³": 785, "1e19 per cm³": 544, "1e20 per cm³": 195, "1e21 per cm³": 45.8}, "defects_per_cm3_that_lower_it_by": {"a tenth": 1.5e+18, "half": 2.1e+19}, "with_1e20_defects_per_cm3": {"fall_at_300_K_percent": 77, "added_thermal_resistivity_at_300_K_m_K_per_kW": 3.9, "conductivity_at_300_K_with_part_of_the_scattering_W_per_m_K": {"the change of the bonds alone, as if the guest had no mass": 218}, "other_conductivities_W_per_m_K": {"at 200 K": {"pure": 1640, "with_defects": 220}, "at 400 K": {"pure": 626, "with_defects": 195}, "at 600 K": {"pure": 436, "with_defects": 185}, "with boundaries that limit free paths to 20 nm, at 300 K": {"pure": 69.5, "with_defects": 49.2}, "with boundaries that limit free paths to 100 nm, at 300 K": {"pure": 225, "with_defects": 99.6}, "with boundaries that limit free paths to 1000 nm, at 300 K": {"pure": 566, "with_defects": 141}}, "below_which_half_of_the_heat_is_carried_by_relaxation_times_at_300_K": {"frequency_THz": {"pure": 11}, "free_path_nm": {"pure": 290}}, "mean_scattering_rates_of_phonons_at_300_K_per_ns": {"3 THz": {"by_the_defects": 47, "by_their_bonds_alone": 43, "in_the_pure_crystal": 5.2}, "4 THz": {"by_the_defects": 740, "by_their_bonds_alone": 760, "in_the_pure_crystal": 9.2}, "6 THz": {"by_the_defects": 170, "by_their_bonds_alone": 170, "in_the_pure_crystal": 17}, "8 THz": {"by_the_defects": 220, "by_their_bonds_alone": 210, "in_the_pure_crystal": 23}, "12 THz": {"by_the_defects": 320, "by_their_bonds_alone": 170, "in_the_pure_crystal": 37}, "16 THz": {"by_the_defects": 220, "by_their_bonds_alone": 180, "in_the_pure_crystal": 69}}}, "lowest_resonance": {"frequency_THz": 3.9}, "the_guest's_neighbours": [{"to": "3 N", "distance_Å": 1.69, "stretching_constant_eV_per_Å2": 23.7}, {"to": "1 N", "distance_Å": 1.72, "stretching_constant_eV_per_Å2": 20.3}], "principal_stiffnesses_against_moving_that_atom_alone_eV_per_Å2": {"Si": [39.0, 44.2, 47.5]}}}, "agreement": "At 300 K, 1e20 of these defects per cm³ lower the mean conductivity by 76% in r²SCAN, 78% in HSE06 and 77% in PBEsol. So the methods agree closely on the added resistivity, whose largest value is 1.01 times the smallest. The lowest resonance is at 4.5 THz in r²SCAN, 3.8 THz in HSE06 and 3.9 THz in PBEsol.", "structure": {"host": {"cell_in_Å": {"r²SCAN": {"a": 3.613}, "HSE06": {"a": 3.597}, "PBEsol": {"a": 3.607}}, "sites_in_r²SCAN": [["B", "4a", 0.0, 0.0, 0.0], ["N", "4c", 0.25, 0.25, 0.25]], "starting_structure": "a measured one from the Crystallography Open Database"}, "the_guest's_place_in_r²SCAN_as_fractions_of_the_cell": [0.497, 0.997, 0.505], "nearby_atoms_in_r²SCAN_in_Å_from_the_guest_with_x_along_a_and_y_in_the_plane_of_a_and_b": [["Si", 0.0, 0.0, 0.0], ["N", 0.97, 0.97, 0.96], ["N", -0.97, 0.96, -1.0], ["N", 0.96, -0.97, -1.0], ["N", -0.9, -0.9, 1.17], ["B", -1.83, 1.85, -0.02], ["B", 1.85, -1.83, -0.02], ["B", 0.01, 1.87, 1.84], ["B", 1.87, 0.01, 1.84], ["B", 1.85, 1.85, -0.02], ["B", 0.02, 1.86, -1.87], ["B", 1.86, 0.02, -1.87], ["B", -1.84, 0.07, 1.93], ["B", 0.07, -1.84, 1.93], ["B", -1.83, -1.83, -0.74], ["B", -1.83, 0.07, -1.97], ["B", 0.07, -1.83, -1.97], ["B", -1.85, -1.85, 0.69]]}, "notes": {"on all the methods": ["These values are for this defect alone, spread at random, with no clusters or precipitates. The higher concentrations may be far more than the crystal can dissolve.", "A charged defect comes with free carriers or with other defects that balance its charge, and their own scattering is left out, as is any heat that carriers conduct. For a shallow dopant, the free carriers can scatter more than the dopant does.", "The charge's pull on the ions is included only within the supercell. In 16 tests in r²SCAN, carrying it on to 11 Å by Coulomb's law typically raised the added resistivity by about 10% (from −4 to +21%), so it's probably a little low here, unless other charges screen that pull. The rates at the lowest frequencies typically rose by half, and at most nearly threefold, while some others fell. In 56 more tests it moved the lowest resonance by over 10% in about a tenth, and at most by a factor of two.", "Spin–orbit coupling is left out.", "In r²SCAN, the added resistivity at 1e20 per cm³ changes by 1.9% without the finest mesh of wavevectors, by relaxation times, and by 0.27% if the second neighbours' own force constants come from the strain alone.", "In the small supercell, one k-point leaves a force of up to 0.19 eV/Å in r²SCAN on the structure that was relaxed with several. So the defect feels its periodic images strongly there, and the other methods' differences from r²SCAN are less sure.", "The pure crystal's own force constants and scattering rates were calculated once beforehand, in 86 core-hours, which the runs below leave out.", "VASP prints its BRMIX warning once in a charged cell's first, rough run, since that starts from neutral atoms' density. That one is harmless."], "on HSE06": ["One distortion of the atoms around the defect is nearly unstable, with 4.2% of its stiffness in the pure crystal. Small errors in the force constants then matter much, so these values are rough."], "on PBEsol": ["One distortion of the atoms around the defect is nearly unstable, with 4.3% of its stiffness in the pure crystal. Small errors in the force constants then matter much, so these values are rough."]}, "run_times": ["r²SCAN relaxation in VASP (65 atoms): 358 s on 32 vCPUs (AMD EPYC).", "r²SCAN relaxation in VASP, 2 runs (65 to 217 atoms): 28 to 929 s each on 16 vCPUs (AMD EPYC, Intel Xeon).", "r²SCAN force constants in VASP, 5 runs (65 to 217 atoms): 1,508 to 2,279 s each on 16 vCPUs (AMD EPYC, Intel Xeon).", "the change in the force constants, and the supercell's stability, 8 runs: 1 to 2 s each on 4 vCPUs (AMD EPYC, Intel Xeon).", "the T-matrix, and the Boltzmann equation in phono3py, 3 runs: 276 to 406 s each on 16 vCPUs (AMD EPYC, Intel Xeon).", "the scattering's phase shifts, for any resonances, 3 runs: 72 to 105 s each on 16 vCPUs (AMD EPYC, Intel Xeon).", "HSE06 relaxation in VASP (65 atoms): 185 s on 16 vCPUs (AMD EPYC).", "HSE06 force constants in VASP (65 atoms): 1,591 s on 16 vCPUs (Intel Xeon).", "PBEsol relaxation in VASP (65 atoms): 72 s on 16 vCPUs (AMD EPYC).", "PBEsol force constants in VASP (65 atoms): 388 s on 16 vCPUs (AMD EPYC)."]}